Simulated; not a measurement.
{"series": "A free film of a compound in the phase polar orthorhombic (Pca2₁) with (010) faces, 6 layers of cations thick, at its crystal's own lattice, with 1 × (O replaced by 2 F) on each face of the cell", "what_changes": "the compound", "about": "These values are gathered from the members' own records, and the series may have further members that aren't given here. A pair of members is compared in the methods that have both. The methods disagree on it if two put it in opposite orders, each by more than any stated margin, and it's otherwise too close to tell if one is within that margin. Signs are counted likewise. A percentage is null where the mean size is within the margin. Agreement between methods doesn't show that they're right.", "quantities": [{"quantity": "the mean surface energy of its two faces, against free HF and H2O at 0 K, in J/m²", "methods_and_checks": ["Single points, in VASP unless another code is named, on r²SCAN+rVV10 structures that the learned potential PET-MAD searched, at 0 K with static nuclei. One-shot HSE06 is HSE06's energy and levels on r²SCAN+rVV10's orbitals, without self-consistency. It hasn't been checked against measurements. A search with twice the effort, from another seed, found a lower form, by over 0.02 J/m², in 3 of 34 films with an ending or moved ions that keep their phase. The largest gain was 0.09 J/m², or 8% of their mean surface energy. The records give the forms so found, but a film with no such start may have missed as much."], "members": [{"member": "HfO2", "note": "The bare film that its change counts from is only metastable, 0.44 J/m² over one that has left the phase, in r²SCAN+rVV10.", "r²SCAN+rVV10": 0.634, "r²SCAN": 0.423, "PBEsol": 0.436, "LDA": 0.51, "one-shot HSE06": 0.404, "HSE06": 0.399}, {"member": "ZrO2", "note": "The bare film that its change counts from is only metastable, 0.37 J/m² over one that has left the phase, in r²SCAN+rVV10.", "r²SCAN+rVV10": 0.499, "r²SCAN": 0.306, "PBEsol": 0.322, "LDA": 0.397, "one-shot HSE06": 0.298, "HSE06": 0.294}, {"member": "Hf0.5Zr0.5O2", "note": "The bare film that its change counts from is only metastable, 0.40 J/m² over one that has left the phase, in r²SCAN+rVV10.", "r²SCAN+rVV10": 0.552, "r²SCAN": 0.351, "PBEsol": 0.37, "LDA": 0.447, "one-shot HSE06": 0.345, "HSE06": 0.341}], "agreement": {"margin": 0.02, "all methods": {"on_each_member's_sign": {"agree": 3, "disagree": 0}, "on_each_pair's_order": {"agree": 3, "disagree": 0}}, "r²SCAN against r²SCAN+rVV10": {"on_each_member's_sign": {"agree": 3, "disagree": 0}, "on_each_pair's_order": {"agree": 3, "disagree": 0}, "mean_difference": -0.202, "mean_absolute_difference_as_percent_of_the_mean_size": 35.9, "mean_absolute_difference_in_changes_between_members_as_percent_of_their_mean_size": 13.3}, "PBEsol against r²SCAN+rVV10": {"on_each_member's_sign": {"agree": 3, "disagree": 0}, "on_each_pair's_order": {"agree": 3, "disagree": 0}, "mean_difference": -0.186, "mean_absolute_difference_as_percent_of_the_mean_size": 33.1, "mean_absolute_difference_in_changes_between_members_as_percent_of_their_mean_size": 15.6}, "LDA against r²SCAN+rVV10": {"on_each_member's_sign": {"agree": 3, "disagree": 0}, "on_each_pair's_order": {"agree": 3, "disagree": 0}, "mean_difference": -0.11, "mean_absolute_difference_as_percent_of_the_mean_size": 19.6, "mean_absolute_difference_in_changes_between_members_as_percent_of_their_mean_size": 16.3}, "one-shot HSE06 against r²SCAN+rVV10": {"on_each_member's_sign": {"agree": 3, "disagree": 0}, "on_each_pair's_order": {"agree": 3, "disagree": 0}, "mean_difference": -0.213, "mean_absolute_difference_as_percent_of_the_mean_size": 37.9, "mean_absolute_difference_in_changes_between_members_as_percent_of_their_mean_size": 21.5}, "HSE06 against r²SCAN+rVV10": {"on_each_member's_sign": {"agree": 3, "disagree": 0}, "on_each_pair's_order": {"agree": 3, "disagree": 0}, "mean_difference": -0.217, "mean_absolute_difference_as_percent_of_the_mean_size": 38.6, "mean_absolute_difference_in_changes_between_members_as_percent_of_their_mean_size": 22.2}}}, {"quantity": "the film's energy over the compound's usual crystal, against free HF and H2O at 0 K, in meV per cation", "methods_and_checks": ["Single points, in VASP unless another code is named, on r²SCAN+rVV10 structures that the learned potential PET-MAD searched, at 0 K with static nuclei. One-shot HSE06 is HSE06's energy and levels on r²SCAN+rVV10's orbitals, without self-consistency. It hasn't been checked against measurements. A search with twice the effort, from another seed, found a lower form, by over 0.02 J/m², in 3 of 34 films with an ending or moved ions that keep their phase. The largest gain was 0.09 J/m², or 8% of their mean surface energy. The records give the forms so found, but a film with no such start may have missed as much."], "members": [{"member": "HfO2", "note": "The bare film that its change counts from is only metastable, 0.44 J/m² over one that has left the phase, in r²SCAN+rVV10.", "r²SCAN+rVV10": 218.3, "r²SCAN": 177.5, "PBEsol": 179.3, "LDA": 188.1, "one-shot HSE06": 182.6, "HSE06": 181.6}, {"member": "ZrO2", "note": "The bare film that its change counts from is only metastable, 0.37 J/m² over one that has left the phase, in r²SCAN+rVV10.", "r²SCAN+rVV10": 173.9, "r²SCAN": 135.4, "PBEsol": 142.0, "LDA": 151.0, "one-shot HSE06": 145.6, "HSE06": 144.6}, {"member": "Hf0.5Zr0.5O2", "note": "The bare film that its change counts from is only metastable, 0.40 J/m² over one that has left the phase, in r²SCAN+rVV10.", "r²SCAN+rVV10": 191.1, "r²SCAN": 151.6, "PBEsol": 157.5, "LDA": 167.0, "one-shot HSE06": 161.5, "HSE06": 160.7}], "agreement": {"margin": 3.0, "all methods": {"on_each_member's_sign": {"agree": 3, "disagree": 0}, "on_each_pair's_order": {"agree": 3, "disagree": 0}}, "r²SCAN against r²SCAN+rVV10": {"on_each_member's_sign": {"agree": 3, "disagree": 0}, "on_each_pair's_order": {"agree": 3, "disagree": 0}, "mean_difference": -39.6, "mean_absolute_difference_as_percent_of_the_mean_size": 20.4, "mean_absolute_difference_in_changes_between_members_as_percent_of_their_mean_size": 5.2}, "PBEsol against r²SCAN+rVV10": {"on_each_member's_sign": {"agree": 3, "disagree": 0}, "on_each_pair's_order": {"agree": 3, "disagree": 0}, "mean_difference": -34.8, "mean_absolute_difference_as_percent_of_the_mean_size": 17.9, "mean_absolute_difference_in_changes_between_members_as_percent_of_their_mean_size": 16.0}, "LDA against r²SCAN+rVV10": {"on_each_member's_sign": {"agree": 3, "disagree": 0}, "on_each_pair's_order": {"agree": 3, "disagree": 0}, "mean_difference": -25.7, "mean_absolute_difference_as_percent_of_the_mean_size": 13.2, "mean_absolute_difference_in_changes_between_members_as_percent_of_their_mean_size": 16.4}, "one-shot HSE06 against r²SCAN+rVV10": {"on_each_member's_sign": {"agree": 3, "disagree": 0}, "on_each_pair's_order": {"agree": 3, "disagree": 0}, "mean_difference": -31.2, "mean_absolute_difference_as_percent_of_the_mean_size": 16.0, "mean_absolute_difference_in_changes_between_members_as_percent_of_their_mean_size": 16.7}, "HSE06 against r²SCAN+rVV10": {"on_each_member's_sign": {"agree": 3, "disagree": 0}, "on_each_pair's_order": {"agree": 3, "disagree": 0}, "mean_difference": -32.1, "mean_absolute_difference_as_percent_of_the_mean_size": 16.5, "mean_absolute_difference_in_changes_between_members_as_percent_of_their_mean_size": 16.7}}}, {"quantity": "the film's gap, in eV", "methods_and_checks": ["Single points, in VASP unless another code is named, on r²SCAN+rVV10 structures that the learned potential PET-MAD searched, at 0 K with static nuclei. One-shot HSE06 is HSE06's energy and levels on r²SCAN+rVV10's orbitals, without self-consistency. The crystals' ionisation energies in HSE06, one-shot or self-consistent, against 9 from photoemission on oxides and GaN: 7% off on average (our mark is 10%), and 3 are too large in size; the changes between them are 71% off (mark 50%), and 24 of 27 go the right way. This missed our marks. A search with twice the effort, from another seed, found a lower form, by over 0.02 J/m², in 3 of 34 films with an ending or moved ions that keep their phase. The largest gain was 0.09 J/m², or 8% of their mean surface energy. The records give the forms so found, but a film with no such start may have missed as much. One-shot gaps are wider than self-consistent ones by 10% in TiO2, 32% in CeO2, and within 5% of them in our other compounds that had both."], "members": [{"member": "HfO2", "note": "The bare film that its change counts from is only metastable, 0.44 J/m² over one that has left the phase, in r²SCAN+rVV10.", "r²SCAN+rVV10": 4.91, "one-shot HSE06": 6.18, "HSE06": 6.06}, {"member": "ZrO2", "note": "The bare film that its change counts from is only metastable, 0.37 J/m² over one that has left the phase, in r²SCAN+rVV10.", "r²SCAN+rVV10": 4.46, "one-shot HSE06": 5.69, "HSE06": 5.6}, {"member": "Hf0.5Zr0.5O2", "note": "The bare film that its change counts from is only metastable, 0.40 J/m² over one that has left the phase, in r²SCAN+rVV10.", "r²SCAN+rVV10": 4.61, "one-shot HSE06": 5.85, "HSE06": 5.75}], "agreement": {"margin": 0.05, "all methods": {"on_each_member's_sign": {"agree": 3, "disagree": 0}, "on_each_pair's_order": {"agree": 3, "disagree": 0}}, "one-shot HSE06 against r²SCAN+rVV10": {"on_each_member's_sign": {"agree": 3, "disagree": 0}, "on_each_pair's_order": {"agree": 3, "disagree": 0}, "mean_difference": 1.25, "mean_absolute_difference_as_percent_of_the_mean_size": 26.8, "mean_absolute_difference_in_changes_between_members_as_percent_of_their_mean_size": 8.9}, "HSE06 against r²SCAN+rVV10": {"on_each_member's_sign": {"agree": 3, "disagree": 0}, "on_each_pair's_order": {"agree": 3, "disagree": 0}, "mean_difference": 1.14, "mean_absolute_difference_as_percent_of_the_mean_size": 24.5, "mean_absolute_difference_in_changes_between_members_as_percent_of_their_mean_size": 2.2}}}, {"quantity": "the crystal's ionisation energy through the film's faces, as their mean, in eV", "methods_and_checks": ["Single points, in VASP unless another code is named, on r²SCAN+rVV10 structures that the learned potential PET-MAD searched, at 0 K with static nuclei. One-shot HSE06 is HSE06's energy and levels on r²SCAN+rVV10's orbitals, without self-consistency. The crystals' ionisation energies in HSE06, one-shot or self-consistent, against 9 from photoemission on oxides and GaN: 7% off on average (our mark is 10%), and 3 are too large in size; the changes between them are 71% off (mark 50%), and 24 of 27 go the right way. This missed our marks. A search with twice the effort, from another seed, found a lower form, by over 0.02 J/m², in 3 of 34 films with an ending or moved ions that keep their phase. The largest gain was 0.09 J/m², or 8% of their mean surface energy. The records give the forms so found, but a film with no such start may have missed as much. One-shot gaps are wider than self-consistent ones by 10% in TiO2, 32% in CeO2, and within 5% of them in our other compounds that had both."], "members": [{"member": "HfO2", "note": "The bare film that its change counts from is only metastable, 0.44 J/m² over one that has left the phase, in r²SCAN+rVV10.", "r²SCAN+rVV10": 9.09, "one-shot HSE06": 9.84, "HSE06": 9.93}, {"member": "ZrO2", "note": "The bare film that its change counts from is only metastable, 0.37 J/m² over one that has left the phase, in r²SCAN+rVV10.", "r²SCAN+rVV10": 8.86, "one-shot HSE06": 9.61, "HSE06": 9.7}, {"member": "Hf0.5Zr0.5O2", "note": "The bare film that its change counts from is only metastable, 0.40 J/m² over one that has left the phase, in r²SCAN+rVV10.", "r²SCAN+rVV10": 8.91, "one-shot HSE06": 9.67, "HSE06": 9.74}], "agreement": {"margin": 0.05, "all methods": {"on_each_member's_sign": {"agree": 3, "disagree": 0}, "on_each_pair's_order": {"agree": 2, "disagree": 0, "too_close_to_tell": 1}}, "one-shot HSE06 against r²SCAN+rVV10": {"on_each_member's_sign": {"agree": 3, "disagree": 0}, "on_each_pair's_order": {"agree": 2, "disagree": 0, "too_close_to_tell": 1}, "mean_difference": 0.753, "mean_absolute_difference_as_percent_of_the_mean_size": 8.4, "mean_absolute_difference_in_changes_between_members_as_percent_of_their_mean_size": 4.3}, "HSE06 against r²SCAN+rVV10": {"on_each_member's_sign": {"agree": 3, "disagree": 0}, "on_each_pair's_order": {"agree": 2, "disagree": 0, "too_close_to_tell": 1}, "mean_difference": 0.837, "mean_absolute_difference_as_percent_of_the_mean_size": 9.3, "mean_absolute_difference_in_changes_between_members_as_percent_of_their_mean_size": 4.3}}}, {"quantity": "the energy of the change from the bare film, against free HF and H2O at 0 K, in eV for each (O replaced by 2 F)", "methods_and_checks": ["Single points, in VASP unless another code is named, on r²SCAN+rVV10 structures that the learned potential PET-MAD searched, at 0 K with static nuclei. One-shot HSE06 is HSE06's energy and levels on r²SCAN+rVV10's orbitals, without self-consistency. It hasn't been checked against measurements. A search with twice the effort, from another seed, found a lower form, by over 0.02 J/m², in 3 of 34 films with an ending or moved ions that keep their phase. The largest gain was 0.09 J/m², or 8% of their mean surface energy. The records give the forms so found, but a film with no such start may have missed as much."], "members": [{"member": "HfO2", "note": "The bare film that its change counts from is only metastable, 0.44 J/m² over one that has left the phase, in r²SCAN+rVV10.", "r²SCAN+rVV10": -2.786, "r²SCAN": -2.723, "PBEsol": -2.431, "LDA": -2.664, "one-shot HSE06": -2.513, "HSE06": -2.513}, {"member": "ZrO2", "note": "The bare film that its change counts from is only metastable, 0.37 J/m² over one that has left the phase, in r²SCAN+rVV10.", "r²SCAN+rVV10": -2.668, "r²SCAN": -2.604, "PBEsol": -2.322, "LDA": -2.563, "one-shot HSE06": -2.426, "HSE06": -2.429}, {"member": "Hf0.5Zr0.5O2", "note": "The bare film that its change counts from is only metastable, 0.40 J/m² over one that has left the phase, in r²SCAN+rVV10.", "r²SCAN+rVV10": -2.735, "r²SCAN": -2.67, "PBEsol": -2.379, "LDA": -2.614, "one-shot HSE06": -2.466, "HSE06": -2.466}], "agreement": {"margin": 0.03, "all methods": {"on_each_member's_sign": {"agree": 3, "disagree": 0}, "on_each_pair's_order": {"agree": 3, "disagree": 0}}, "r²SCAN against r²SCAN+rVV10": {"on_each_member's_sign": {"agree": 3, "disagree": 0}, "on_each_pair's_order": {"agree": 3, "disagree": 0}, "mean_difference": 0.064, "mean_absolute_difference_as_percent_of_the_mean_size": 2.3, "mean_absolute_difference_in_changes_between_members_as_percent_of_their_mean_size": 1.7}, "PBEsol against r²SCAN+rVV10": {"on_each_member's_sign": {"agree": 3, "disagree": 0}, "on_each_pair's_order": {"agree": 3, "disagree": 0}, "mean_difference": 0.352, "mean_absolute_difference_as_percent_of_the_mean_size": 12.9, "mean_absolute_difference_in_changes_between_members_as_percent_of_their_mean_size": 8.5}, "LDA against r²SCAN+rVV10": {"on_each_member's_sign": {"agree": 3, "disagree": 0}, "on_each_pair's_order": {"agree": 3, "disagree": 0}, "mean_difference": 0.116, "mean_absolute_difference_as_percent_of_the_mean_size": 4.2, "mean_absolute_difference_in_changes_between_members_as_percent_of_their_mean_size": 14.4}, "one-shot HSE06 against r²SCAN+rVV10": {"on_each_member's_sign": {"agree": 3, "disagree": 0}, "on_each_pair's_order": {"agree": 3, "disagree": 0}, "mean_difference": 0.261, "mean_absolute_difference_as_percent_of_the_mean_size": 9.6, "mean_absolute_difference_in_changes_between_members_as_percent_of_their_mean_size": 26.3}, "HSE06 against r²SCAN+rVV10": {"on_each_member's_sign": {"agree": 3, "disagree": 0}, "on_each_pair's_order": {"agree": 3, "disagree": 0}, "mean_difference": 0.26, "mean_absolute_difference_as_percent_of_the_mean_size": 9.5, "mean_absolute_difference_in_changes_between_members_as_percent_of_their_mean_size": 28.8}}}, {"quantity": "the mean surface stress, in N/m", "methods_and_checks": ["Single points, in VASP unless another code is named, on r²SCAN+rVV10 structures that the learned potential PET-MAD searched, at 0 K with static nuclei. One-shot HSE06 is HSE06's energy and levels on r²SCAN+rVV10's orbitals, without self-consistency. It hasn't been checked against measurements. A search with twice the effort, from another seed, found a lower form, by over 0.02 J/m², in 3 of 34 films with an ending or moved ions that keep their phase. The largest gain was 0.09 J/m², or 8% of their mean surface energy. The records give the forms so found, but a film with no such start may have missed as much."], "members": [{"member": "HfO2", "note": "The bare film that its change counts from is only metastable, 0.44 J/m² over one that has left the phase, in r²SCAN+rVV10.", "r²SCAN+rVV10": -0.25}, {"member": "ZrO2", "note": "The bare film that its change counts from is only metastable, 0.37 J/m² over one that has left the phase, in r²SCAN+rVV10.", "r²SCAN+rVV10": -0.13}, {"member": "Hf0.5Zr0.5O2", "note": "The bare film that its change counts from is only metastable, 0.40 J/m² over one that has left the phase, in r²SCAN+rVV10.", "r²SCAN+rVV10": -0.13}]}, {"quantity": "the polar shift in the film's middle, as a percentage of the crystal's", "methods_and_checks": ["Single points, in VASP unless another code is named, on r²SCAN+rVV10 structures that the learned potential PET-MAD searched, at 0 K with static nuclei. One-shot HSE06 is HSE06's energy and levels on r²SCAN+rVV10's orbitals, without self-consistency. It hasn't been checked against measurements. A search with twice the effort, from another seed, found a lower form, by over 0.02 J/m², in 3 of 34 films with an ending or moved ions that keep their phase. The largest gain was 0.09 J/m², or 8% of their mean surface energy. The records give the forms so found, but a film with no such start may have missed as much."], "members": [{"member": "HfO2", "note": "The bare film that its change counts from is only metastable, 0.44 J/m² over one that has left the phase, in r²SCAN+rVV10.", "r²SCAN+rVV10": 103.0}, {"member": "ZrO2", "note": "The bare film that its change counts from is only metastable, 0.37 J/m² over one that has left the phase, in r²SCAN+rVV10.", "r²SCAN+rVV10": 105.0}, {"member": "Hf0.5Zr0.5O2", "note": "The bare film that its change counts from is only metastable, 0.40 J/m² over one that has left the phase, in r²SCAN+rVV10.", "r²SCAN+rVV10": 104.0}]}]}